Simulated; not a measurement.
{"formula": "IrAsCl2", "space_group": "P3m1", "property": "refractive index and optical absorption", "method": {"name": "r²SCAN+rVV10 by independent particles, moved to HSE06's gap, without excitons, local fields, phonons or spin–orbit coupling", "program": "dft", "known_error": "In our tests on 54 crystals with direct gaps over 1.2 eV, it missed the refractive index measured below the gap by 3% on average, while Abbe numbers were about a quarter too high, and absorption near the edge was often only half the measured."}, "notes": ["Local fields would lower the index and the absorption most for light polarised perpendicular to its layers. In our tests on four layered semiconductors, that index less the one within the layers was 0.2 to 0.6 too high, so a large birefringence may be half the real one, and a small one many times too small or of the wrong sign.", "If this gap lies between the filled and the empty d levels of Ir, excitations within that shell can absorb light far below it.", "The onsets share the error of HSE06's gap. We have no test on such crystals, and in our tests on nine compounds of Pd, Pt or Ir without moments, none an oxide, fluoride or chloride, HSE06 missed the measured gap by 0.3 eV on average, either way.", "The remaining notes are on the crystal's structure and ground state.", "In our tests on compounds of Rh, Ir, Pd, Pt or Au with oxygen or a halogen, the gap in r²SCAN+rVV10 was typically 30 to 50% narrower than HSE06's, which may itself be too wide.", "With spin–orbit coupling a gap in r²SCAN+rVV10 is usually too narrow, so it needn't be nearer the real one than the gap without."], "caution": "Some of these results are doubtful; see the notes after them.", "structure": {"cell": {"a": 3.642, "c": 7.587}, "sites": [["Ir", "1a", 0, 0, 0], ["As", "1b", "1/3", "2/3", 0.1402], ["Cl", "1b", "1/3", "2/3", 0.4243], ["Cl", "1c", "2/3", "1/3", 0.8017]], "relaxed_in": "r²SCAN+rVV10", "starting_structure": "a calculated one from the Alexandria database"}, "values": {"refractive_index_at_long_wavelengths": 2.55, "electronic_permittivity": 6.48, "refractive_index_at_589_nm": 2.71, "refractive_index_at_589_nm_by_polarisation": {"across c": 2.79, "along c": 2.57}, "birefringence_at_long_wavelengths": 0.147, "birefringence_at_589_nm": 0.217, "abbe_number": 11, "onset_of_direct_absorption_at_1_per_μm_eV": 3.22, "onset_above_band_gap_eV": 0.27, "onset_of_direct_absorption_at_10_per_μm_eV": 3.41, "direct_absorption_at_589_nm_per_μm": 0, "efficiency_of_an_ideal_solar_cell_0.5_μm_thick_by_direct_absorption_percent": 2.4}, "ground_state": {"method": "r²SCAN+rVV10", "program": "dft", "energy_above_hull_meV_per_atom": 45, "magnetic_order": "none"}, "notes_on_the_results": {"notes": ["Every transition is moved up by 0.88 eV, which makes the least direct gap 3.22 eV, as in HSE06. The band gap in HSE06 is 2.95 eV, and without phonons nothing is absorbed between the two.", "The transition across r²SCAN+rVV10's least direct gap, at H, is allowed: its Kane energy 2|p|²/m is 1.08 eV, as a mean over polarisations (1.6 across c and 0.00 along c).", "The polarisations' onsets lie close together: their spread, from where one reaches 1 per μm to where all do, is 0.06 eV.", "Up to 10 eV, the mean ε₂, smoothed by 0.1 eV, has 7 peaks, of which the lowest in energy and the most prominent are 6.3 at 3.8 eV, 8.3 at 5.5 eV, 9.2 at 6.5 eV and 6.1 at 7.6 eV.", "Sunlight (AM1.5G) offers 2.1 mA/cm² above the band gap of 2.95 eV, of which a film 500 nm thick on a mirror, with no reflection at its front, absorbs 1.0 by direct transitions. With only the radiative loss of a perfect absorber with that gap, a film's efficiency would be 2.4%.", "Spin–orbit coupling, which is left out, narrows the least direct gap by 0.35 eV, and may move the onsets by as much. A solar cell's efficiency could be far from this one."]}, "run_times": {"this_property": ["HSE06 single point with band energies (4 atoms, 144 k-points, bands at 6 k-points): 24 s on 16 vCPUs (Intel Xeon).", "r²SCAN+rVV10 single point with independent-particle optics (4 atoms, 243 k-points, 46 bands, k·p interpolation between the k-points): 21 s on 4 vCPUs (Intel Xeon).", "r²SCAN+rVV10 single point with independent-particle optics (4 atoms, 243 k-points, 1 k-point for the optics, 13 empty bands): 11 s on 4 vCPUs (Intel Xeon).", "Together these used 8.5 vCPU-minutes."]}}